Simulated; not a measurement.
{"formula": "ScTaC", "space_group": "Pmmn", "property": "Bader charges", "method": {"name": "r²SCAN, with Bader's analysis of the density", "program": "our DFT code", "known_error": "In our tests on over 100 crystals, our DFT code's and VASP's mean charges of an element differed by 0.01 e in the median, and by about 0.3 e at most, in perchlorates, where our DFT code's match a calculation with all the electrons."}, "notes": ["A Bader charge is not an oxidation state: in a salt it's usually smaller, and in an alloy it also counts how the atoms share the space.", "Our own script averages the atoms' charges, and gives any maximum of the density on a bond between two like atoms of a non-metal or metalloid to those atoms.", "Electrons between the atoms, as in an electride, count as an atom's unless the density has a maximum there.", "The values leave out spin–orbit coupling."], "structure": {"origin_choice": 2, "cell": {"a": 3.249, "b": 4.357, "c": 6.544}, "sites": [["Sc", "2a", 0.25, 0.25, 0.1378], ["Ta", "2a", 0.25, 0.25, 0.6011], ["C", "2b", 0.25, 0.75, 0.6253]], "relaxed_in": "r²SCAN", "starting_structure": "a calculated one from the Alexandria database"}, "values": {"mean_charges_e": {"Sc": 1.37, "Ta": 0.84, "C": -2.21}, "mean_basin_volumes_Å3": {"Sc": 13.0, "Ta": 19.5, "C": 13.8}}, "ground_state": {"method": "r²SCAN", "program": "our DFT code", "energy_above_hull_meV_per_atom": 6, "magnetic_order": "none"}, "run_times": {"this_property": ["Our DFT code, r²SCAN single point with Bader charges (6 atoms, 972 k-points): 34 s on 4 vCPUs (Intel Xeon)."]}}